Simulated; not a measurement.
{"formula": "Sc3Pd4Ag", "space_group": "R-3m", "property": "plasma frequency and Fermi velocity", "method": {"name": "r²SCAN", "program": "The DFT code and BoltzTraP2 26.3.1", "known_error": "In our tests on 28 metals, its plasma frequencies missed the measured ones by 13% in the median and were mostly too high, most of all in the magnets Fe and FeSn, at 1.7 and 2.6 times the measured."}, "notes": ["BoltzTraP2 interpolated the bands from 396 irreducible k-points. The sums over the Fermi surface are at 300 K, without spin–orbit coupling. The plasma frequency is Drude's, unscreened. All electrons are taken to have one mean free path λ, which isn't calculated. Correlations that make electrons heavier are left out."], "structure": {"cell": {"a": 4.615, "c": 22.419}, "sites": [["Sc", "3a", 0, 0, 0], ["Sc", "6c", 0, 0, 0.2422], ["Pd", "6c", 0, 0, 0.1183], ["Pd", "6c", 0, 0, 0.3714], ["Ag", "3b", 0, 0, 0.5]], "relaxed_in": "r²SCAN", "starting_structure": "a calculated one from the Alexandria database"}, "values": {"plasma_frequency_eV": 5.08, "rms_fermi_velocity_1e5_m_per_s": 5.23, "resistivity_times_mean_free_path_1e-16_ohm_m2": 11.0, "lowest_plasma_frequency_eV": 5.03, "highest_plasma_frequency_eV": 5.19, "resistivity_times_mean_free_path_along_best_axis_1e-16_ohm_m2": 10.9, "resistivity_times_mean_free_path_along_worst_axis_1e-16_ohm_m2": 11.1}, "ground_state": {"method": "r²SCAN", "program": "dft", "energy_above_hull_meV_per_atom": 20, "magnetic_order": "none"}, "notes_on_the_results": {"notes": ["The plasma frequency is 5.03 eV in the ab plane and 5.19 along c, with a root mean square of 5.08. On their own k-mesh, these sums have 0.62 states per eV and atom at the Fermi level.", "The resistivity times λ is 11.1 × 10⁻¹⁶ Ω m² in the ab plane and 10.9 along c, with a harmonic mean of 11.0."]}, "run_times": {"this_property": ["r²SCAN single point with band energies, 2 runs (8 atoms, 392 k-points): 15 s (bands at 58 k-points) and 21 s (bands at 144 k-points) on 4 vCPUs (AMD EPYC).", "r²SCAN single point with band energies, 3 runs (8 atoms, 392 k-points): from 14 s (bands at 320 k-points) to 19 s (bands at 396 k-points) on 16 vCPUs (AMD EPYC), summing to 50 s.", "BoltzTraP2, band interpolation and Boltzmann transport, 3 runs (8 atoms, 4 bands): from 6 s (58 irreducible k-points) to 6 s (396 irreducible k-points) on 4 vCPUs (AMD EPYC), summing to 18 s.", "Together these used 17 vCPU-minutes."]}}